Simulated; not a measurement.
{"formula": "C11H10O4", "space_group": "P-1", "property": "refractive index and optical absorption", "method": {"name": "r²SCAN+rVV10 by independent particles, moved to HSE06's gap, without excitons, local fields, phonons or spin–orbit coupling", "program": "dft", "known_error": "In our tests on three crystals of molecules or rare-gas atoms the refractive index was 6 to 9% too high, partly because their relaxed cells are denser than the measured ones."}, "notes": ["Local fields, which are strong in a molecule or a molecular ion, would lower the index most along its bonds, and can halve the birefringence, though they hardly changed a carbonate's.", "The onsets rest on HSE06's gap, which is too narrow in such crystals, and leave out excitons, which lower a real edge and so take back much of that error, or reverse it. In our two tests, that gap lay 0.3 and 0.4 eV above the measured edge of absorption.", "Coordinates of k are in the reciprocal axes of the conventional cell.", "The remaining notes are on the crystal's structure and ground state.", "In a crystal of molecules, the gap in r²SCAN+rVV10 was typically 35 to 45% narrower than by G₀W₀ in our tests."], "values": {"refractive_index_at_long_wavelengths": 1.74, "electronic_permittivity": 3.02, "refractive_index_at_589_nm": 1.78, "refractive_index_at_589_nm_by_polarisation": {"at 41° from b": 1.59, "at 29° from c": 1.83, "at 50° from b": 1.91}, "birefringence_at_long_wavelengths": 0.284, "birefringence_at_589_nm": 0.321, "abbe_number": 22, "onset_of_direct_absorption_at_1_per_μm_eV": 3.36, "onset_above_band_gap_eV": 0.14, "onset_of_direct_absorption_at_10_per_μm_eV": 4.64, "direct_absorption_at_589_nm_per_μm": 0, "efficiency_of_an_ideal_solar_cell_0.5_μm_thick_by_direct_absorption_percent": 1.4}, "structure": {"cell": {"a": 4.764, "b": 8.86, "c": 11.639, "alpha": 111.36, "beta": 91.62, "gamma": 95.35}, "sites": [["C", "2i", -0.0072, 0.093, 0.3382], ["C", "2i", 0.0018, 0.27, 0.3571], ["C", "2i", 0.2023, 0.0212, 0.7365], ["C", "2i", 0.2348, 0.685, 0.0337], ["C", "2i", 0.2157, 0.049, 0.4072], ["C", "2i", 0.2237, 0.3247, 0.2856], ["C", "2i", 0.2674, 0.2233, 0.1639], ["C", "2i", 0.3798, 0.4773, 0.3388], ["C", "2i", 0.3852, 0.5645, 0.8449], ["C", "2i", 0.4206, 0.4641, 0.7256], ["C", "2i", 0.4645, 0.2822, 0.102], ["H", "2i", 0.0447, 0.344, 0.4554], ["H", "2i", 0.037, 0.7398, 0.0376], ["H", "2i", 0.2067, 0.7078, 0.6709], ["H", "2i", 0.2012, 0.1488, 0.7506], ["H", "2i", 0.152, 0.103, 0.1204], ["H", "2i", 0.2826, 0.6619, 0.1177], ["H", "2i", 0.3679, -0.0115, 0.7858], ["H", "2i", 0.297, 0.3468, 0.6814], ["H", "2i", 0.3506, 0.5532, 0.4336], ["H", "2i", 0.372, 0.8772, 0.4403], ["O", "2i", 0.2146, 0.5349, 0.9286], ["O", "2i", 0.2139, 0.8927, 0.3867], ["O", "2i", 0.3891, 0.1552, 0.4803], ["O", "2i", 0.4616, 0.792, 0.0163]], "relaxed_in": "r²SCAN+rVV10", "starting_structure": "a measured one from the Crystallography Open Database"}, "ground_state": {"method": "r²SCAN+rVV10", "program": "dft", "energy_above_hull_meV_per_atom": 249, "magnetic_order": "none"}, "notes_on_the_results": {"notes": ["Every transition is moved up by 0.92 eV, which makes the least direct gap 3.35 eV, as in HSE06. The band gap in HSE06 is 3.22 eV, and without phonons nothing is absorbed between the two.", "The transition across r²SCAN+rVV10's least direct gap, at the zone-boundary point k = (0.5, 0, 0), is forbidden or nearly so: its Kane energy 2|p|²/m is under 0.01 eV. The first transition at that point whose mean Kane energy is 1 eV or more lies 1.70 eV higher.", "The polarisations' onsets lie close together: their spread, from where one reaches 1 per μm to where all do, is 0.04 eV.", "Up to 10 eV, the mean ε₂, smoothed by 0.1 eV, has 5 peaks, of which the lowest in energy and the most prominent are 0.31 at 3.5 eV, 3.3 at 5.0 eV, 3.9 at 5.5 eV and 3.5 at 6.7 eV.", "The remaining notes are on the crystal's structure and ground state.", "Its volume ends 6% smaller than in the measured structure from which it began. The calculation leaves out thermal and zero-point expansion."]}, "run_times": {"this_property": ["HSE06 single point with band energies (50 atoms, 30 k-points, bands at 6 k-points): 15 s on 32 vCPUs (AMD EPYC).", "r²SCAN+rVV10 single point with independent-particle optics (50 atoms, 48 k-points, 24-point k-mesh for the optics, 193 bands, k·p interpolation between the k-points): 32 s on 16 vCPUs (AMD EPYC).", "r²SCAN+rVV10 single point with independent-particle optics (50 atoms, 48 k-points, 1 k-point for the optics, 64 empty bands): 29 s on 16 vCPUs (AMD EPYC).", "Together these used 24 vCPU-minutes."]}}